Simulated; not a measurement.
{"formula": "Sc2MgZnGa2", "space_group": "P-6m2", "property": "relaxed structure and formation energy", "method": {"name": "r²SCAN", "program": "dft", "known_error": "On alloys and other crystals with few anions or none in our tests, it missed measured formation enthalpies by 0.05 eV per atom and volumes by 1.5% on average. Its competing phases and elements may have used any of our builds. Put on one zero, their energies agreed within 0.13 meV per atom in nine of ten, but about one magnetic run in fifty ended in another state."}, "notes": ["A learned potential took the relaxation's first steps, and DFT finished it. No distortion of lower symmetry was looked for, except any that an order of spins or orbitals brings, so the crystal may be unstable against one.", "The hull is built from a list of measured and predicted phases of these elements, in the same method. Most of those were relaxed by a learned potential and then loosely by DFT, which in a few left the potential's cell as it was.", "In our tests the cohesive energies of 22 transition metals missed by 0.4 eV per atom on average, and a compound carries its elements' errors in proportion.", "The states at the Fermi level are averaged over about 0.1 eV.", "A label such as Ga1 counts that element's sites, in the structure's order.", "Our list of phases has no other structure of this formula, so none was compared."], "values": {"formation_energy_eV_per_atom": -0.47, "energy_above_hull_meV_per_atom": 79, "cohesive_energy_eV_per_atom": 3.29, "band_gap_eV": 0.0, "states_at_fermi_level_per_eV_per_atom": 0.63, "unenhanced_sommerfeld_coefficient_mJ_per_K2_per_mol_of_atoms": 1.49, "density_g_per_cm3": 4.8, "volume_Å3_per_atom": 18.4, "magnetic_order": "none", "dimensions_of_bonding": 3, "is_polar": false, "nearest_neighbours_Å": {"Mg–Ga": 2.55, "Zn–Ga": 2.55, "Sc–Zn": 3.01}, "neighbours": {"Sc": "3 Zn at 3.01 Å, 6 Ga (3 at 3.01 and 3 at 3.04 Å), 3 Mg at 3.04 Å and 2 Sc at 3.21 and 3.33 Å", "Mg": "5 Ga (3 at 2.55 and 2 at 3.27 Å) and 6 Sc at 3.04 Å", "Zn": "5 Ga (3 at 2.55 and 2 at 3.27 Å) and 6 Sc at 3.01 Å", "Ga1": "3 Zn at 2.55 Å, 6 Sc at 3.01 Å and 2 Mg at 3.27 Å", "Ga2": "3 Mg at 2.55 Å, 6 Sc at 3.04 Å and 2 Zn at 3.27 Å"}, "lowest_mixture_of_other_formulas": [{"formula": "ScMgGa", "space_group": "P6_3/mmc", "share_of_atoms": 0.5, "formation_energy_eV_per_atom": -0.482, "structure_is_from": "OQMD"}, {"formula": "ScZnGa", "space_group": "P6_3mc", "share_of_atoms": 0.5, "formation_energy_eV_per_atom": -0.617, "structure_is_from": "our own calculations"}], "energy_above_that_mixture_meV_per_atom": 79}, "structure": {"cell": {"a": 4.417, "c": 6.536}, "sites": [["Sc", "2g", 0, 0, 0.2544], ["Mg", "1c", "1/3", "2/3", 0], ["Zn", "1f", "2/3", "1/3", 0.5], ["Ga", "1d", "1/3", "2/3", 0.5], ["Ga", "1e", "2/3", "1/3", 0]], "relaxed_in": "r²SCAN", "before_relaxation": {"source": "a calculated one from the Open Quantum Materials Database", "space_group": "P-6m2", "cell": {"a": 4.454, "c": 6.505}, "sites": [["Sc", "2g", 0, 0, 0.2537], ["Mg", "1c", "1/3", "2/3", 0], ["Zn", "1f", "2/3", "1/3", 0.5], ["Ga", "1d", "1/3", "2/3", 0.5], ["Ga", "1e", "2/3", "1/3", 0]]}}, "notes_on_the_results": {"notes": ["The formation energy is relative to hcp Sc (ferromagnetic in r²SCAN, unlike the real metal; the moments lower that metal by about 40 meV per Sc atom), hcp Mg, hcp Zn and α-Ga.", "No lower state came from starting with parallel or opposed spins."]}, "run_times": {"relaxation_and_ground_state": ["The learned potential PET-MAD, first guess at the structure, which DFT may not use (6 atoms): 18 s on 4 vCPUs (AMD EPYC).", "r²SCAN single point, 10 runs: from 10 s (6 atoms, 486 k-points, light settings) to 23 s (12 atoms, 243 k-points, spin-polarised, light settings) on 4 vCPUs (AMD EPYC), summing to 2.8 min.", "r²SCAN single point, 2 runs (12 atoms, 300 k-points, spin-polarised, light settings): 11 to 18 s each on 16 vCPUs (AMD EPYC).", "r²SCAN relaxation (6 atoms, 486 k-points, 5 steps): 18 s on 4 vCPUs (AMD EPYC).", "r²SCAN relaxation (6 atoms, 968 k-points, 4 steps): 7 s on 16 vCPUs (AMD EPYC).", "r²SCAN single point with band energies (6 atoms, 486 k-points, bands at 174 k-points): 19 s on 4 vCPUs (AMD EPYC).", "Together these used 24 vCPU-minutes."]}}